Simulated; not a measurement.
{"formula": "Cu2ZnGeTe4", "space_group": "I-42m", "property": "electron–phonon coupling and superconductivity", "method": {"name": "An attempt at harmonic phonons and their coupling to the electrons by linear response in PBEsol, with spin–orbit coupling", "program": "dft", "known_error": "In our tests on 11 heavy superconductors it gave 0.4 to 3.4 times the measured transition temperatures, and typically 0.8 times."}, "notes": ["The second relaxation and the linear response have no dispersion forces.", "The second relaxation has no spin–orbit coupling.", "It's in PBEsol since the DFT code's linear response in r²SCAN doesn't take spin–orbit coupling.", "The remaining notes are on the crystal's structure and ground state.", "r²SCAN+rVV10 puts Cu's and Ag's filled d levels too high, so such a compound's gap is typically 0.6 to 1.1 eV too narrow, and can close."], "values": {"electron_phonon_coupling_lambda": null, "superconducting_temperature_K": null}, "structure": {"cell": {"a": 5.994, "c": 11.917}, "sites": [["Cu", "4d", 0, 0.5, 0.25], ["Zn", "2a", 0, 0, 0], ["Ge", "2b", 0, 0, 0.5], ["Te", "8i", 0.2487, 0.2487, 0.3674]], "relaxed_in": "r²SCAN+rVV10", "starting_structure": "a calculated one from the Materials Project"}, "ground_state": {"method": "r²SCAN+rVV10", "program": "dft", "energy_above_hull_meV_per_atom": 14, "magnetic_order": "none"}, "notes_on_the_results": {"notes": ["No value is given. Its phonons are real at the calculated wavevectors but come out imaginary between them, as they do in a crystal that is nearly unstable, or on a mesh that is too coarse. One such is 1.1i meV, at q = (0.08, 0, 0) in the reciprocal axes of the cell that is given, which may be a real instability or the interpolation's fault. There were 2 runs, in which the phonons' mesh, the k-points and the Fermi surface's mesh stood for supercells of the following widths. At 12, 36 and 95 Å, some phonons came out imaginary between the calculated wavevectors. At 17, 34 and 101 Å, the run lacked the memory. For the linear response, the crystal was first relaxed again in PBEsol, where its volume is 0.6% smaller."]}, "run_times": {"this_property": ["PBEsol single point, 2 runs (8 atoms): 8 s (75 k-points) and 18 s (432 k-points) on 4 vCPUs (AMD EPYC).", "PBEsol relaxation (8 atoms, 200 k-points, 5 steps): 19 s on 4 vCPUs (AMD EPYC).", "PBEsol+SOC DFPT electron–phonon coupling with its ground state, Boltzmann resistivity and Eliashberg equations, stopped early after an imaginary phonon (8 atoms, 243 k-points, 9-point q-mesh): 4.9 h on 60 vCPUs (Intel Xeon).", "PBEsol+SOC DFPT electron–phonon coupling with its ground state, Boltzmann resistivity and Eliashberg equations, out of memory (8 atoms, 128 k-points, 16-point q-mesh): 2.7 h on 60 vCPUs (Intel Xeon).", "Together these used 455 vCPU-hours."]}}